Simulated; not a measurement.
{"formula": "Sr5CaAl2O8F2", "space_group": "Fmm2", "property": "large polarons", "method": {"name": "r²SCAN, by Fröhlich's model and Feynman's solution of it, from the band masses, the Born charges and the vibrations at Γ", "program": "dft", "known_error": "In our tests on six simple semiconductors and halides, the electrons' coupling lay within 20% of the value that follows from measurements in five (listed by Devreese, arXiv:cond-mat/0004497) and was half of it in CuCl (whose measured phonon we took from memory), and holes, edges of d or f bands and compounds of Pb, Bi or Po weren't tested."}, "notes": ["Masses are in electron masses, at the polar phonons' energy from each band edge, and α is the Fröhlich coupling. The model leaves out short-range forces, which can trap a carrier whatever its α.", "Here k is in the reciprocal vectors of the cell that is given.", "The remaining notes are on the crystal's structure and ground state.", "The gap in r²SCAN is typically 20 to 30% too narrow, by our tests."], "caution": "Some of these results are doubtful; see the notes after them.", "values": {"electron_frohlich_coupling": 2.74, "electron_polaron_binding_meV": 147, "electron_polaron_mass_m_e": 0.74, "hole_frohlich_coupling": null, "hole_polaron_binding_meV": null, "hole_polaron_mass_m_e": null, "mean_longitudinal_polar_phonon_meV": 52}, "structure": {"cell": {"a": 9.514, "b": 11.077, "c": 9.41}, "sites": [["Sr", "4a", 0, 0, 0], ["Sr", "8b", 0.25, 0.25, 0.0903], ["Sr", "8d", 0.1678, 0, 0.3359], ["Ca", "4a", 0, 0, 0.6623], ["Al", "8c", 0, 0.2497, 0.3366], ["O", "8c", 0, 0.1471, 0.4831], ["O", "8c", 0, 0.1466, 0.1934], ["O", "16e", 0.1418, 0.1473, 0.8327], ["F", "8d", 0.2441, 0, 0.5872]], "relaxed_in": "r²SCAN", "starting_structure": "a calculated one from the Materials Project"}, "ground_state": {"method": "r²SCAN", "program": "dft", "energy_above_hull_meV_per_atom": 9, "magnetic_order": "none"}, "notes_on_the_results": {"notes": ["ε∞ is 3.20 and ε₀ is 16.5, and 1/ε∞ − 1/ε₀, as a mean over directions, is 0.252. The longitudinal polar modes that screen most lie between 33 and 100 meV.", "Electrons, at Γ: the conductivity mass is 0.43, and α uses ⟨√m⟩² = 0.43. Summed over the polar modes, α is 2.74, and with a mean phonon of 52 meV the length √(ħ/2mω) is 13.1 Å. The polaron is bound by 147 meV, and its mass is 0.74.", "Holes, at the zone-boundary point k = (1, 0, 0): the conductivity mass is 1.9, and α uses ⟨√m⟩² = 2.2. Summed over the polar modes, α is 6.18, and with a mean phonon of 52 meV the length √(ħ/2mω) is 5.8 Å. The polaron is bound by 360 meV, and its mass is 35. With the band's anisotropy, the coupling is taken to add to the polaron's mass as α = 7.31 would in a round band. By direction and band, the masses run from about 1.3 to 8.6 or more, so one mass stands for them only roughly. The polaron's binding and mass are unsure, since so strongly coupled a carrier may well trap itself and hop, which a large polaron's model doesn't describe. None of these numbers for the holes counts as a value, since in r²SCAN another valley at the zone-boundary point k = (0, 0, 1), or a flat stretch of the band, lies within 0.05 eV of their edge, and the model leaves that out."]}, "run_times": {"this_property": ["r²SCAN DFPT Γ-point phonons, permittivity and Born charges with their ground state (18 atoms, 36 k-points, further k-points of its own for the field's response): 35 s on 16 vCPUs (AMD EPYC).", "r²SCAN single point with band energies, 2 runs (18 atoms, 36 k-points, bands at 56 k-points): 12 to 13 s each on 16 vCPUs (AMD EPYC).", "r²SCAN single point with band energies, 3 runs (18 atoms, 36 k-points, bands at 4 k-points): 12 s each on 4 vCPUs (AMD EPYC), summing to 36 s.", "Together these used 18 vCPU-minutes."]}}